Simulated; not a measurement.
{"formula": "Mg2Ga", "space_group": "Pnma", "property": "relaxed structure and formation energy", "method": {"name": "r²SCAN", "program": "dft", "known_error": "On alloys and other crystals with few anions or none in our tests, it missed measured formation enthalpies by 0.05 eV per atom and volumes by 1.5% on average. Its competing phases and elements may have used any of our builds. Put on one zero, their energies agreed within 0.13 meV per atom in nine of ten, but about one magnetic run in fifty ended in another state."}, "notes": ["A learned potential took the relaxation's first steps, and DFT finished it. No distortion of lower symmetry was looked for, except any that an order of spins or orbitals brings, so the crystal may be unstable against one.", "The hull is built from a list of measured and predicted phases of these elements, in the same method. Most of those were relaxed by a learned potential and then loosely by DFT, which in a few left the potential's cell as it was.", "The states at the Fermi level are averaged over about 0.1 eV.", "A label such as Mg1 counts that element's sites, in the structure's order.", "The formation energy is relative to hcp Mg and α-Ga."], "values": {"formation_energy_eV_per_atom": -0.142, "energy_above_hull_meV_per_atom": 12, "cohesive_energy_eV_per_atom": 2.23, "band_gap_eV": 0.0, "states_at_fermi_level_per_eV_per_atom": 0.32, "unenhanced_sommerfeld_coefficient_mJ_per_K2_per_mol_of_atoms": 0.75, "density_g_per_cm3": 3.31, "volume_Å3_per_atom": 19.78, "magnetic_order": "none", "dimensions_of_bonding": 3, "is_polar": false, "nearest_neighbours_Å": {"Mg–Ga": 2.7}, "neighbours": {"Mg1": "5 Ga (2 at 2.92, 2 at 3.00 and 1 at 3.01 Å) and 8 Mg at 3.14 to 3.39 Å", "Mg2": "4 Ga (1 at 2.70, 2 at 2.78 and 1 at 2.90 Å) and 8 Mg at 3.00 to 3.39 Å [anticuboctahedron]", "Ga": "9 Mg at 2.70 to 3.01 Å"}, "shortest_distances_of_other_pairs_Å": {"Ga–Ga": 3.39}, "lowest_mixture_of_other_formulas": [{"formula": "Mg5Ga2", "space_group": "Ibam", "share_of_atoms": 0.778, "formation_energy_eV_per_atom": -0.142, "structure_is_from": "the Materials Project"}, {"formula": "MgGa", "space_group": "Cmcm", "share_of_atoms": 0.222, "formation_energy_eV_per_atom": -0.173, "structure_is_by_analogy": true}], "energy_above_that_mixture_meV_per_atom": 7}, "measured": ["Measured on Mg2Ga (P-62c): density 3.25 g/cm³ (single crystal, X-ray density).", "Measured on Mg2Ga (P-62c): formation enthalpy -35.1 kJ/mol (referred to solid Mg and solid Ga).", "Measured on Mg2Ga (P-62c): formation enthalpy -27.2 kJ/mol (derived from measured fusion and liquid mixing enthalpies, fusion and mixing calorimetry).", "Measured on Mg2Ga (P-62c): formation enthalpy -35.1 kJ/mol, or -0.12126 eV/atom (referred to solid Mg and solid Ga).", "Measured on Mg2Ga (P-62c): volume 20.15 Å³/atom (diffraction)."], "structure": {"cell": {"a": 7.835, "b": 3.387, "c": 8.945}, "sites": [["Mg", "4c", 0.0483, 0.25, 0.1495], ["Mg", "4c", 0.1217, 0.25, 0.588], ["Ga", "4c", 0.2552, 0.25, 0.8664]], "relaxed_in": "r²SCAN", "before_relaxation": {"source": "a calculated one from the Alexandria database", "space_group": "Pnma", "cell": {"a": 7.772, "b": 3.504, "c": 9.013}, "sites": [["Mg", "4c", 0.0464, 0.25, 0.1502], ["Mg", "4c", 0.1242, 0.25, 0.585], ["Ga", "4c", 0.2557, 0.25, 0.8647]]}}, "notes_on_the_results": {"notes": ["The crystal lies 12 meV per atom above another structure of this formula, a measured one (COD 1523635) in space group P-62c. That structure has a formation energy of −0.154 eV per atom and 19.7 Å³ per atom, and is listed with 18 atoms in its primitive cell. On its own mesh of k-points, that structure's gap is zero in r²SCAN.", "No moments survive from a start with parallel spins."]}, "run_times": {"relaxation_and_ground_state": ["The learned potential PET-MAD, first guess at the structure, which DFT may not use (12 atoms): 13 s on 4 vCPUs (AMD EPYC).", "r²SCAN single point, 3 runs (12 atoms): from 9 s (144 k-points, light settings) to 27 s (40 k-points, spin-polarised) on 4 vCPUs (Intel Xeon), summing to 54 s.", "r²SCAN single point (12 atoms, 400 k-points): 14 s on 16 vCPUs (Intel Xeon).", "r²SCAN relaxation, 2 runs (12 atoms): 11 s (400 k-points, 7 steps) and 14 s (168 k-points, 6 steps) on 16 vCPUs.", "r²SCAN single point with band energies (12 atoms, 192 k-points, bands at 179 k-points): 11 s on 16 vCPUs (Intel Xeon).", "Together these used 18 vCPU-minutes."]}}